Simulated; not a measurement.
{"formula": "LiUI4", "space_group": "C2/m", "property": "refractive index and optical absorption", "method": {"name": "r²SCAN+rVV10 by independent particles, moved to HSE06's gap, without excitons, local fields, phonons or spin–orbit coupling", "program": "dft", "known_error": "We have no test on magnets, and in our tests on 54 other crystals with direct gaps over 1.2 eV, it missed the refractive index measured below the gap by 3% on average."}, "notes": ["Spin–orbit coupling, which is left out, splits a partly filled f shell, and may change the gap and this spectrum markedly.", "The onsets share the error of HSE06's gap. We have no test on such magnets, and in our tests on four magnetic dioxides of actinides HSE06 missed the measured gap by 0.3 eV on average.", "The remaining notes are on the crystal's structure and ground state.", "A partly filled 5f shell has several states in r²SCAN, and a calculation can end in one that is up to 0.1 eV per atom above the lowest, with another gap and another ranking of the magnetic orders.", "The ground state's moments on uranium are the spins alone, without the orbital moments that spin–orbit coupling brings. The real moments on uranium, and their order, may be quite different, or they may vanish.", "r²SCAN puts the filled 5f levels of uranium too high and the empty ones too low, so the real gap may be much wider than r²SCAN's, as it was by 1.5 to 2 eV in our tests of three dioxides.", "With spin–orbit coupling a gap in r²SCAN+rVV10 is usually too narrow, so it needn't be nearer the real one than the gap without.", "r²SCAN+rVV10 can choose the wrong magnetic order, or give one to a crystal that really has none."], "structure": {"cell": {"a": 14.215, "b": 4.433, "c": 7.514, "beta": 99.61}, "sites": [["Li", "2a", 0, 0, 0], ["U", "2d", 0, 0.5, 0.5], ["I", "4i", 0.1309, 0, 0.3684], ["I", "4i", 0.3792, 0, 0.1187]], "relaxed_in": "r²SCAN+rVV10", "starting_structure": "a calculated one from the Alexandria database"}, "values": {"refractive_index_at_long_wavelengths": 2.05, "electronic_permittivity": 4.2, "refractive_index_at_589_nm": 2.29, "refractive_index_at_589_nm_by_polarisation": {"at 39° from c": 2.16, "at 29° from a": 2.21, "along b": 2.5}, "birefringence_at_long_wavelengths": 0.059, "birefringence_at_589_nm": 0.338, "abbe_number": null, "onset_of_direct_absorption_at_1_per_μm_eV": 2.11, "onset_above_band_gap_eV": 0.05, "onset_of_direct_absorption_at_10_per_μm_eV": 4.95, "direct_absorption_at_589_nm_per_μm": 0.86, "efficiency_of_an_ideal_solar_cell_0.5_μm_thick_by_direct_absorption_percent": 18.9}, "ground_state": {"method": "r²SCAN+rVV10", "program": "dft", "energy_above_hull_meV_per_atom": 50, "magnetic_order": "antiferromagnetic"}, "notes_on_the_results": {"notes": ["Every transition is moved up by 1.10 eV, which makes the least direct gap 2.06 eV, as in HSE06. That is also its band gap.", "The transition across r²SCAN+rVV10's least direct gap is weak: its Kane energy 2|p|²/m is 0.05 eV, as a mean over polarisations. No transition at that point up to 3.0 eV higher has a mean Kane energy of 1 eV.", "Some polarisation reaches 1 per μm at 2.07 eV, and at 2.71 eV all of them do, a spread of 0.64 eV. The first polarisation lies at 28° from a and the last at 11° from b, 82° apart.", "Up to 9 eV, the mean ε₂, smoothed by 0.1 eV, has peaks of 0.88 at 2.3 eV, 0.97 at 3.2 eV, 4.5 at 6.1 eV and 8.6 at 8.2 eV.", "Light of 589 nm lies above the direct gap, so the index there is the real part of a complex one, which we haven't tested and which can change fast with the wavelength. The mean index doesn't rise from 656 nm to 486, where it is 2.16 and 2.04, so it has no Abbe number.", "Sunlight (AM1.5G) offers 13.3 mA/cm² above the band gap of 2.06 eV, of which a film 500 nm thick on a mirror, with no reflection at its front, absorbs 11.7. With only the radiative loss of a perfect absorber with that gap, a film's efficiency would be 18.9%. That is as uncertain as the absorption near the edge.", "The shift exceeds the gap that it corrects, so the strength of the absorption near the edge is uncertain. Where that absorption is strong, the index is uncertain too, even at long wavelengths. In a magnet one shift for all transitions is crude, and those within an ion's own shell, which colour many such crystals, are missing. Local fields would lower the index and the absorption most for light polarised perpendicular to its layers. In our tests on four layered semiconductors, that index less the one within the layers was 0.2 to 0.6 too high, so a large birefringence may be half the real one, and a small one many times too small or of the wrong sign. With uranium, spin–orbit coupling could lower the edge by anything from almost nothing to about 1.2 eV, and no value from this spectrum is corrected for that. If p, d or f levels of uranium and I form a band edge, spin–orbit coupling mixes them, which can brighten a weak or forbidden transition, though not one that parity forbids, and can shrink the spread between polarisations. r²SCAN+rVV10 misplaces the f levels of uranium, so the transitions from or to them are unreliable."]}, "run_times": {"this_property": ["HSE06 single point with band energies, 2 runs (12 atoms, 18 k-points, bands at 8 k-points, spin-polarised): 18 to 23 min each on 16 vCPUs.", "PBEsol+U single point, 2 runs (12 atoms, 8 k-points, spin-polarised): 14 s to 4.4 min each on 4 vCPUs (Intel Xeon).", "PBEsol+U search for the lowest filling of the orbitals (12 atoms, 8 k-points, spin-polarised, light settings): 4.4 min on 4 vCPUs (Intel Xeon).", "r²SCAN+rVV10 single point with independent-particle optics, with its SCF unconverged, 2 runs (12 atoms, 100 k-points, 103 empty bands, spin-polarised): 11 to 22 min each on 16 vCPUs (Intel Xeon).", "r²SCAN+rVV10 single point with independent-particle optics (12 atoms, 100 k-points, 103 empty bands, k·p interpolation between the k-points, spin-polarised): 42 min on 32 vCPUs (Intel Xeon).", "r²SCAN+rVV10 single point with independent-particle optics (12 atoms, 100 k-points, 1 k-point for the optics, 46 empty bands, spin-polarised): 30 min on 16 vCPUs (Intel Xeon).", "Together these used 51 vCPU-hours."]}}